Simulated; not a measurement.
{"formula": "Sr3EuCl8", "space_group": "I4/mmm", "property": "relaxed structure and formation energy", "method": {"name": "r²SCAN+rVV10", "program": "dft"}, "notes": ["A learned potential took the relaxation's first steps, and DFT finished it. No distortion of lower symmetry was looked for, except any that an order of spins or orbitals brings, so the crystal may be unstable against one.", "The hull is built from a list of measured and predicted phases of these elements, in the same method. Most of those were relaxed by a learned potential and then loosely by DFT, which in a few left the potential's cell as it was.", "A label such as Sr1 counts that element's sites, in the structure's order.", "Our list of phases has no other structure of this formula, so none was compared.", "r²SCAN can make the volume of a compound of divalent Eu 5% too small.", "r²SCAN+rVV10 can choose the wrong magnetic order, or give one to a crystal that really has none."], "caution": "Some of these results are doubtful; see the notes after them.", "structure": {"cell": {"a": 6.938, "c": 13.875}, "sites": [["Sr", "2a", 0, 0, 0], ["Sr", "4d", 0, 0.5, 0.25], ["Eu", "2b", 0, 0, 0.5], ["Cl", "16m", 0.2493, 0.2493, 0.3753]], "relaxed_in": "r²SCAN+rVV10", "before_relaxation": {"source": "a calculated one, made by putting other elements into a structure from the Materials Project or the Crystallography Open Database and relaxing it with the learned potential PET-OMat", "space_group": "I4/mmm", "cell": {"a": 7.028, "c": 14.051}, "sites": [["Sr", "2a", 0, 0, 0], ["Sr", "4d", 0, 0.5, 0.25], ["Eu", "2b", 0, 0, 0.5], ["Cl", "16m", 0.2486, 0.2486, 0.3758]]}}, "values": {"formation_energy_eV_per_atom": -2.895, "energy_above_hull_meV_per_atom": 13, "cohesive_energy_eV_per_atom": 4.46, "band_gap_eV": 1.62, "gap_is_direct": true, "least_direct_gap_eV": 1.62, "density_g_per_cm3": 3.47, "volume_Å3_per_atom": 27.83, "magnetic_order": "ferromagnetic", "kind_of_order_is_decided_in_this_method": false, "net_moment_μB_per_formula_unit": 7.0, "dimensions_of_bonding": 3, "is_polar": false, "nearest_neighbours_Å": {"Eu–Cl": 3.0, "Sr–Cl": 3.01}, "neighbours": {"Sr1": "8 Cl at 3.01 Å [SrCl₈ cube]", "Sr2": "8 Cl at 3.01 Å [SrCl₈ cube]", "Eu": "8 Cl at 3.00 Å [EuCl₈ cube]", "Cl": "1 Eu at 3.00 Å and 3 Sr at 3.01 Å"}, "lowest_mixture_of_other_formulas": [{"formula": "SrCl2", "space_group": "Pnma", "share_of_atoms": 0.75, "formation_energy_eV_per_atom": -2.932, "structure_is_by_analogy": true}, {"formula": "EuCl2", "space_group": "Pnma", "share_of_atoms": 0.25, "formation_energy_eV_per_atom": -2.838, "structure_is_from": "the Materials Project"}], "energy_above_that_mixture_meV_per_atom": 13}, "notes_on_the_results": {"notes": ["The lowest orders that were compared lie within 1 meV per magnetic atom of each other, so in this method the crystal would order only below about 10 K, if at all, unless other pairs of spins couple more strongly.", "Through its 8 Cl, each Sr shares edges with 8 Sr and 4 Eu. Through its 8 Cl, Eu shares edges with 12 Sr.", "The formation energy is relative to fcc Sr (ferromagnetic in r²SCAN+rVV10, unlike the real metal; the moments lower that metal by about 8 meV per Sr atom), distorted bcc Eu (antiferromagnetic in r²SCAN+rVV10) and Cl₂ molecules.", "The SrCl₂ in the mixture lies 9 meV per atom below a measured form, which is in space group Fm-3m (COD 1541509).", "The magnetic order is undecided, since the lowest states are too close to rank with confidence.", "The gap depends on the order: in r²SCAN+rVV10 and on the same k-points, another state, with opposed spins and no net moment, has a gap that is 0.08 eV wider.", "The band gap is direct, at the zone-boundary point k = (0, 0, 1). Both edges of the gap belong to the majority spin. The valence bands are as high at Γ, to within 0.01 eV. r²SCAN puts europium's filled 4f states too high, so the real gap may be much wider than r²SCAN's. Here k is in the reciprocal axes of the conventional cell."], "on_the_method": {"known_error": "On compounds with a large volume per atom in our tests, it missed measured formation enthalpies by 0.06 eV per atom and volumes by 1.7% on average. Its competing phases and elements may have used any of our builds. Put on one zero, their energies agreed within 0.13 meV per atom in nine of ten, but about one magnetic run in fifty ended in another state."}}, "run_times": {"relaxation_and_ground_state": ["r²SCAN+rVV10 single point, 4 runs (spin-polarised): from 13 s (12 atoms, 32 k-points, light settings) to 19 s (24 atoms, 16 k-points, light settings) on 4 vCPUs (Intel Xeon), summing to 62 s.", "r²SCAN+rVV10 single point, 5 runs (spin-polarised): from 7 s (24 atoms, 16 k-points, light settings) to 20 s (24 atoms, 64 k-points) on 16 vCPUs, summing to 66 s.", "r²SCAN+rVV10 relaxation (12 atoms, 32 k-points, spin-polarised, 4 steps): 9 s on 16 vCPUs (Intel Xeon).", "r²SCAN+rVV10 single point with band energies, 2 runs (12 atoms, 128 k-points, spin-polarised): 14 s (bands at 22 k-points) and 23 s (bands at 40 k-points) on 16 vCPUs (Intel Xeon).", "Together these used 34 vCPU-minutes."]}}